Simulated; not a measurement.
{"formula": "Sr11In7", "space_group": "Fm-3m", "property": "dilute substitutional solute", "of": {"solute": "Cu"}, "method": {"name": "r²SCAN supercell, relaxed in a fixed cell and corrected for its strain", "program": "dft", "known_error": "In pure non-magnetic metals, plain r²SCAN missed 22 measured heats of solution by 0.13 eV on average and up to 0.5, 32 changes of volume by 0.6 Å³ and up to 3.8, with transition metals' the worst, and 18 bindings with a vacancy by 0.07 eV and up to 0.2, and all three heats at saturation were 0.3 to 0.7 eV too high; no compound was checked; no magnet was checked in this functional."}, "notes": ["An element's sites are numbered in the order in which the structure lists them."], "caution": "The crystal's structure or ground state is in some doubt; see the notes after the results.", "values": {"heat_of_solution_from_its_element_eV": null, "heat_of_solution_at_saturation_eV": null, "change_of_volume_Å3_per_solute_atom": null}, "structure": {"cell": {"a": 17.815}, "sites": [["Sr", "4a", 0, 0, 0], ["Sr", "4b", 0.5, 0.5, 0.5], ["Sr", "32f", 0.3705, 0.3705, 0.3705], ["Sr", "48h", 0, 0.1677, 0.1677], ["In", "24e", 0.2813, 0, 0], ["In", "32f", 0.19, 0.19, 0.19]], "relaxed_in": "r²SCAN", "starting_structure": "a calculated one from the Materials Project"}, "ground_state": {"method": "r²SCAN", "program": "dft", "energy_above_hull_meV_per_atom": 11, "magnetic_order": "antiferromagnetic"}, "notes_on_the_results": {"notes": ["One atom of Cu took the place of one of In or Sr in an antiferromagnetic supercell of 72 atoms that repeats every 12.6 Å, and the atoms were relaxed in the fixed cell. Each of eight unlike sites was calculated.", "With the Cu on Sr4, a check fails. Of the 55 atoms over 6.0 Å away, it moves 1 by more than the 0.5 Å that is allowed. The largest such move is Sr's 0.56 Å, so the supercell may be too small for it, or the crystal unstable. So the numbers below are only as calculated, and none counts as a value.", "Its heat of solution on In2 is 0.51 eV, counted from fcc Cu (space group Fm-3m). That is for the growth of the host that favours the solute most, with a chemical potential, counted from the element at 0 K, of −0.97 eV for In, in equilibrium with solid Sr₃In₂ (structure by analogy) and solid Sr₂₈In₁₁ from the Materials Project. The heat would be 0.75 eV on Sr1, 0.76 eV on In1, 0.78 eV on In1, 1.00 eV on Sr4, 1.01 eV on Sr4, 1.59 eV on Sr2 and 1.60 eV on Sr3, in the growth that favours each. At saturation the heat on In2 is 0.54 eV, with chemical potentials, counted from the elements at 0 K, of −0.03 eV for Cu and −0.97 eV for In, in equilibrium with solid Sr₃In₂ (structure by analogy), solid Sr₂₈In₁₁ from the Materials Project and solid SrCu₃ from OQMD. That heat depends on how stable solid Sr₃In₂ and solid SrCu₃ really are, for which only a predicted structure was used. The higher the heat at saturation, the less dissolves.", "With the Cu on In2, relaxing moves the nearest atoms: 3 In by 0.13 Å inwards; 6 Sr by up to 0.17 Å inwards. The Cu ends 0.20 Å off the site, and as nearest neighbours has 3 In at 2.74 Å and 6 Sr at 3.39 to 3.52 Å. By the cell's stress and the host's bulk modulus, each atom of Cu would shrink the crystal by 17.8 Å³, or 45% of a mean atom's volume. The Cu itself has next to no moment. The cell has a net moment of 0.70 μB.", "On Sr1 the Cu would change the volume by −34.4 Å³, ends 0.97 Å off the site, and has 7 Sr at 3.37 to 4.04 Å. On In1 it would change the volume by −12.1 Å³, and has 9 Sr at 3.53 to 3.78 Å. On In1 it would change the volume by −12.1 Å³, and has 9 Sr at 3.51 to 3.76 Å.", "No site between the atoms was calculated. Each cell was relaxed again after the Cu had been pushed 0.3 Å off its place, so that no symmetry could hold it. That lowered the cell's energy by 0.11 eV for the lone Cu on Sr1, 0.19 eV for the lone Cu on Sr4, 0.82 eV for the lone Cu on Sr4 and 0.20 eV for the lone Cu on Sr2, and the results above are for those forms. A lower form may still have been missed. Zero-point motion and the entropy of vibrations are left out.", "The remaining notes are on the crystal's structure and ground state.", "DFT often gives a metal weak moments that the real one lacks, so this one's may not be real."]}, "run_times": {"this_property": ["Choice of a supercell: 2 s on 16 vCPUs (AMD EPYC).", "r²SCAN single point, 35 runs (72 atoms, spin-polarised): from 66 s (8 k-points) to 52 min (64 k-points) on 16 vCPUs, summing to 5.6 h.", "r²SCAN single point, 4 runs (72 atoms, 64 k-points, spin-polarised): 28 to 57 min each on 32 vCPUs (Intel Xeon), summing to 2.7 h.", "r²SCAN relaxation in a fixed cell, 28 runs (72 atoms, 8 k-points, spin-polarised): from 73 s (5 steps) to 37 min (15 steps) on 16 vCPUs, summing to 4.9 h.", "Together these used 253 vCPU-hours.", "Its runs, timed or not, include those on the perfect crystal, but not any shared ones behind its elements' energies and its competing phases."]}}